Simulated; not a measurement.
{"material": "amorphous As₁₉Se₈₁", "family": "selector and phase-change alloys", "design": {"base": "Se", "second": "As", "second_percent": 19, "third": null, "third_percent": 0, "fourth": null, "fourth_percent": 0}, "nominal_atomic_percent": {"As": 19.0, "Se": 81.0}, "method": "One cell of this glass, which learned potentials quenched from the melt and DFT then relaxed. One cell's values scatter about the glass's. The melts were cooled under a load, which was chosen to bring six trial glasses near their measured densities. So fast a quench leaves more disorder than a real glass has, and the composition may really crystallise or unmix. VASP then calculated the cells in r²SCAN+rVV10 at one k-point, without spin. A cell counts as relaxed if no force is over 0.15 eV/Å. A learned potential proposes how the ions follow a strain or a field, and directions in which it slides are pinned. That can leave one cell's modulus a fifth too high. The moduli are Voigt's averages, an upper bound. Neighbours are counted within 0.4 Å of the sum of their covalent radii but not across four-membered rings, and their means are over the atoms. The mean bond length averages each kind of bond's median. The formation energy is from the elements' crystals and molecules, whose runs had their own cutoff and k-meshes, with no correction. The electrons' responses are plain r²SCAN's. The spectrum is of independent electrons on a finer mesh, with the empty bands raised by HSE06's shift. Tauc's line is fitted where α is 100,000 to 400,000 per cm. The index is at 1550 nm, from that spectrum alone. The index leaves out the defects' absorption, below the Tauc gap or under 0.25 eV in r²SCAN. A nearly gapless cell's index can be a fifth from the others'.", "check_against_measurements": {"summary": "Against measurements on chalcogenide films and glasses, this method's mean error, and its root-mean-square error in a change, were: density 3% low and 4% (32 cases, and 1 with no value); Young's modulus 14% low and 20% (32 cases); index 7% high and 11% (18 cases); dielectric constant κ 4% high and 24% (8 cases, and 2 with no value); Tauc gap 22% low and 29% (27 cases). Over amorphous materials of all sorts, they were 1% high and 2% for 50 bond lengths, and 1% high and 13% for 53 coordination numbers. Between like materials the Tauc gap did no better than predicting no change. There were too few cases to judge dielectric constant κ. No formation energy or thermal conductivity was compared.", "properties": {"density": {"bar": "met", "least_change_taken_as_resolved": "10%"}, "Young's modulus": {"bar": "missed, with an error in a change of 20%, against a bar of 13% and 44% for predicting no change", "least_change_taken_as_resolved": "22%"}, "refractive index": {"bar": "missed, with an error in a change of 11%, against a bar of 3.5% and 22% for predicting no change", "least_change_taken_as_resolved": "13%"}, "mean bond length": {"bar": "missed, with an error in a change of 2.7% among films, against a bar of 2% and 22% for predicting no change", "least_change_taken_as_resolved": "4%"}, "mean coordination number": {"bar": "missed, with an error in a change of 13% (15% among films), against a bar of 10% and 69% for predicting no change", "least_change_taken_as_resolved": "17%"}}, "failed": {"Tauc gap, between like materials": "an error in a change of 29%, against a bar of 9% and 24% for predicting no change"}}, "atoms_in_the_cell": {"As": 20, "Se": 83}, "density_g_per_cm3": 4.361, "youngs_modulus_gpa": 13.724, "mean_coordination": 2.194, "mean_bond_length_angstrom": 2.397, "formation_energy_ev_per_atom": 0.032, "static_dielectric_constant": 10.254, "refractive_index": 2.788, "tauc_gap_ev": 1.464, "bulk_modulus_gpa": 11.93, "shear_modulus_gpa": 5.245, "electronic_dielectric_constant": 7.58, "hse06_gap_between_levels_at_gamma_ev": 1.718, "failures": [], "structure_from_the_learned_potential": {"cubic_cell_side_angstrom": 14.639, "positions_angstrom": {"As": [[13.923, 1.249, 0.658], [4.283, 14.343, 12.401], [12.926, 1.521, 11.028], [3.328, 9.846, 6.087], [2.669, 4.933, 5.535], [1.402, 0.294, 8.957], [13.373, 4.028, 13.278], [4.913, 6.892, 7.299], [14.214, 8.387, 10.07], [10.087, 9.211, 0.291], [1.625, 4.116, 9.135], [10.134, 11.939, 6.588], [4.917, 4.489, 9.797], [7.019, 5.264, 0.211], [13.08, 14.257, 7.038], [7.992, 2.949, 10.686], [11.073, 5.917, 7.291], [6.259, 11.568, 6.061], [4.517, 1.393, 1.413], [0.158, 9.265, 4.308]], "Se": [[9.414, 4.843, 0.273], [1.575, 5.873, 7.475], [8.724, 10.129, 11.593], [3.039, 1.966, 3.234], [9.346, 3.373, 3.946], [11.205, 2.265, 3.049], [5.331, 10.798, 0.46], [3.349, 0.115, 4.644], [13.858, 8.425, 12.485], [5.229, 0.575, 5.973], [0.258, 12.627, 14.308], [13.609, 10.571, 2.671], [12.019, 8.848, 9.168], [8.333, 7.481, 5.464], [13.294, 4.655, 0.985], [13.441, 8.762, 1.172], [14.196, 4.988, 10.122], [0.757, 13.544, 7.106], [4.484, 9.32, 9.636], [4.881, 2.085, 9.542], [2.53, 4.68, 1.181], [4.002, 12.071, 6.759], [5.761, 10.443, 3.934], [7.948, 8.697, 1.248], [8.376, 14.327, 8.305], [1.146, 5.841, 3.831], [4.275, 6.696, 5.003], [9.623, 0.065, 10.315], [2.342, 10.235, 3.933], [10.879, 6.809, 9.521], [8.994, 4.634, 7.401], [14.159, 14.205, 10.392], [10.502, 13.682, 4.925], [0.017, 3.07, 2.087], [11.903, 12.423, 8.118], [5.054, 11.026, 11.076], [1.021, 14.39, 1.255], [7.028, 2.214, 12.785], [7.118, 12.571, 9.189], [7.043, 7.551, 14.043], [11.839, 0.164, 12.714], [6.601, 2.139, 2.388], [10.053, 11.907, 12.474], [7.004, 8.084, 7.333], [10.072, 5.559, 12.794], [3.459, 11.842, 14.26], [12.661, 4.143, 7.679], [6.901, 13.77, 5.185], [2.893, 7.84, 10.655], [3.493, 1.748, 11.422], [12.829, 13.548, 4.743], [0.104, 10.747, 10.207], [8.944, 9.522, 4.504], [9.375, 2.654, 6.227], [10.355, 11.3, 1.466], [0.33, 5.612, 12.314], [3.82, 13.023, 10.438], [14.207, 10.59, 6.209], [13.499, 10.83, 12.254], [6.034, 12.133, 2.26], [3.93, 6.619, 1.219], [11.103, 1.556, 9.252], [10.255, 3.708, 11.296], [6.727, 14.578, 12.307], [1.298, 9.568, 7.443], [8.657, 10.746, 9.352], [6.991, 5.124, 10.913], [5.833, 4.094, 3.464], [3.982, 6.725, 12.352], [11.393, 7.776, 1.716], [13.655, 6.085, 4.743], [0.346, 2.261, 13.355], [9.022, 12.425, 14.486], [0.786, 2.31, 7.777], [10.316, 0.718, 1.481], [3.019, 7.936, 14.198], [7.211, 5.788, 2.549], [12.989, 3.903, 5.337], [11.041, 9.966, 5.523], [1.474, 11.002, 0.743], [10.506, 1.747, 13.988], [3.811, 3.149, 14.568], [5.485, 4.554, 7.471]]}}, "structure_relaxed_by_dft": {"cubic_cell_side_angstrom": 14.528, "positions_angstrom": {"As": [[13.86, 1.18, 0.703], [4.065, 14.232, 12.412], [12.899, 1.515, 10.916], [3.306, 9.976, 5.68], [2.597, 4.985, 5.569], [1.493, 0.311, 8.766], [13.236, 4.007, 13.277], [4.895, 6.843, 7.33], [14.062, 8.404, 9.832], [9.965, 9.131, 0.303], [1.503, 4.12, 9.153], [10.108, 11.89, 6.432], [4.855, 4.41, 9.808], [6.929, 5.184, 0.203], [13.057, 14.225, 6.848], [7.94, 2.877, 10.635], [10.906, 5.838, 7.128], [6.408, 11.426, 6.148], [4.511, 1.096, 1.761], [0.192, 9.587, 4.029]], "Se": [[9.339, 4.854, 0.283], [1.486, 5.917, 7.503], [8.645, 10.079, 11.426], [3.121, 1.87, 3.579], [9.389, 3.293, 3.902], [11.175, 2.163, 2.961], [5.176, 10.306, 0.644], [3.534, 0.061, 5.045], [13.595, 8.708, 12.213], [5.557, 0.521, 6.121], [0.372, 12.67, 13.986], [13.39, 10.79, 2.435], [11.855, 8.84, 8.822], [8.226, 7.491, 5.4], [13.21, 4.666, 1.108], [13.353, 8.926, 0.979], [13.935, 5.025, 10.044], [0.818, 13.452, 6.911], [4.445, 9.248, 9.804], [4.836, 2.014, 9.555], [2.586, 4.306, 1.42], [4.158, 11.886, 6.924], [5.704, 10.201, 4.05], [7.886, 8.51, 1.327], [8.427, 14.297, 8.185], [1.177, 5.967, 3.807], [4.308, 6.675, 5.026], [9.624, 0.039, 10.258], [2.152, 11.016, 3.886], [10.662, 6.875, 9.287], [8.829, 4.507, 7.235], [14.135, 14.104, 10.195], [10.454, 13.655, 4.774], [14.477, 3.008, 2.203], [11.827, 12.443, 7.98], [5.25, 11.1, 10.95], [1.122, 14.251, 1.248], [6.953, 2.17, 12.766], [7.119, 12.536, 8.993], [6.882, 7.498, 13.982], [11.785, 0.133, 12.575], [6.656, 1.901, 2.56], [9.841, 11.927, 12.386], [6.999, 8.019, 7.361], [9.964, 5.586, 12.681], [3.543, 11.125, 13.771], [12.53, 4.095, 7.55], [7.005, 13.56, 5.036], [2.728, 8.069, 10.923], [3.335, 1.743, 11.362], [12.785, 13.511, 4.566], [0.266, 10.683, 9.759], [8.827, 9.545, 4.408], [9.399, 2.511, 6.205], [10.177, 11.263, 1.435], [0.163, 5.652, 12.234], [3.836, 12.941, 10.351], [13.944, 10.506, 6.104], [13.513, 11.08, 11.809], [5.597, 11.906, 2.395], [3.928, 6.314, 1.414], [11.075, 1.567, 9.176], [10.191, 3.702, 11.233], [6.548, 14.426, 12.454], [1.173, 9.336, 7.101], [8.708, 10.7, 9.201], [6.933, 5.058, 10.885], [5.897, 3.909, 3.556], [3.733, 6.594, 12.413], [11.416, 7.776, 1.662], [13.544, 6.064, 4.674], [0.385, 2.299, 13.343], [8.71, 12.282, 14.391], [0.807, 2.337, 7.672], [10.204, 0.607, 1.411], [2.729, 7.524, 14.395], [7.235, 5.583, 2.568], [12.974, 3.847, 5.236], [11.007, 9.912, 5.345], [1.442, 10.858, 0.39], [10.429, 1.709, 13.859], [3.832, 2.771, 0.155], [5.373, 4.483, 7.46]]}}, "run_times": ["melt and quench on a learned NEP in LAMMPS, and an anneal on PET-MAD-S 1.6, 6 runs (97 to 104 atoms): 730 to 1,143 s each on 4 vCPUs (AMD EPYC, Intel Xeon).", "r²SCAN+rVV10 relaxation in VASP, 6 runs (97 to 104 atoms): 579 to 2,562 s each on 16 vCPUs (AMD EPYC, Intel Xeon).", "r²SCAN response to a field in VASP, with no result: 133 s on 16 vCPUs (AMD EPYC).", "r²SCAN+rVV10 elastic constants in VASP, 6 runs (97 to 104 atoms): 754 to 1,351 s each on 16 vCPUs (AMD EPYC, Intel Xeon).", "HSE06 levels in VASP, 4 runs (97 to 104 atoms): 149 to 448 s each on 16 vCPUs (AMD EPYC, Intel Xeon).", "r²SCAN optical spectrum in VASP, 4 runs (97 to 104 atoms): 390 to 677 s each on 16 vCPUs (AMD EPYC, Intel Xeon).", "r²SCAN response to a field in VASP, 3 runs (97 to 103 atoms): 2,154 to 2,893 s each on 16 vCPUs (AMD EPYC).", "r²SCAN+rVV10 force constants in VASP, 2 runs (97 to 103 atoms): 722 to 818 s each on 16 vCPUs (AMD EPYC)."]}